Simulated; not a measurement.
{"formula": "Cs2RbTlF6", "space_group": "Fm-3m", "property": "orbital make-up of the electronic states", "method": {"name": "r²SCAN, with Löwdin's projections of the states", "program": "our DFT code", "known_error": "In our tests on 61 crystals, our DFT code and VASP agreed within 0.05 eV on a centre and 1 point on a share nine times in ten, but another choice of orbitals often changes a share by 10 to 60% of itself, and typically moves a centre by 0.1 eV, or by 0.3 for an early metal's d and 0.7 for a metal's p."}, "notes": ["Our DFT code projects the states on free atoms' orbitals, made orthogonal by Löwdin's method, and our own script averages over energy, so counts and shares are approximate.", "A shell's centre is the mean energy of the middle 80% of its filled states, over all its element's atoms, and its marks are the means around their 10% and 90% points. Its count includes its share of the bonds, so a formally empty shell has one too.", "What a shell has below the lowest energy that is counted, as in the 2s bands of N, O and F, is left out, so its count can be short.", "Energies are from the valence-band top, and states are counted down to −12 eV, or −17 for Cs 5p, Rb 4p and Tl 6s. A shell may have gaps between its marks, so its centre is a mean and needn't be a level. Weight in a distant band can pull a mark far out, and the centre too.", "The shares of the highest filled and the lowest empty state are means over any states that are degenerate with them. Those within 0.3 eV can differ, since a flatter band nearby can outweigh that state.", "The rest of the states lies in shells that aren't named, such as most elements' outer s, or in no orbital, as between the atoms. At the lowest empty state it is so large that the named shells are a poor description. Most metals' empty p shells aren't projected on, so their neighbours' counts and shares take in part of that weight.", "The empty d shell of Cs isn't projected on, so the other atoms' shares take in part of that weight.", "These states are calculated without spin–orbit coupling, which would split Cs 5p, Rb 4p and Tl 6p.", "The remaining notes are on the crystal's structure and ground state.", "The gap of a halide in r²SCAN is typically 25 to 35% too narrow, by our tests."], "values": {"filled_shells": {"Cs 5p": {"electrons_per_atom": 5.9, "centre_eV": -5.27, "lower_mark_eV": -5.4, "upper_mark_eV": -5.1}, "Rb 4p": {"electrons_per_atom": 5.9, "centre_eV": -6.88, "lower_mark_eV": -7.0, "upper_mark_eV": -5.8}, "Tl 6s": {"electrons_per_atom": 0.6, "centre_eV": -4.17, "lower_mark_eV": -4.6, "upper_mark_eV": -4.1}, "Tl 6p": {"electrons_per_atom": 0.6, "centre_eV": -2.26, "lower_mark_eV": -4.7, "upper_mark_eV": -1.7}, "F 2p": {"electrons_per_atom": 5.7, "centre_eV": -1.14, "lower_mark_eV": -2.8, "upper_mark_eV": -0.5}}, "shares_within_0.3_eV_of_the_valence_band_top_percent": {"F 2p": 87, "the rest": 13}, "shares_within_0.3_eV_of_the_conduction_band_bottom_percent": {"Tl 6s": 37, "F 2p": 26, "the rest": 37}, "shares_of_the_highest_filled_state_percent": {"F 2p": 87, "the rest": 13}, "shares_of_the_lowest_empty_state_percent": {"Tl 6s": 33, "F 2p": 23, "the rest": 45}}, "structure": {"cell": {"a": 9.606}, "sites": [["Cs", "8c", 0.25, 0.25, 0.25], ["Rb", "4a", 0, 0, 0], ["Tl", "4b", 0.5, 0.5, 0.5], ["F", "24e", 0.2746, 0, 0]], "relaxed_in": "r²SCAN", "starting_structure": "a calculated one from the Materials Project"}, "ground_state": {"method": "r²SCAN", "program": "our DFT code", "energy_above_hull_meV_per_atom": 7, "magnetic_order": "none"}, "notes_on_the_results": {"notes": ["The highest energy at which Cs 5p holds most of the states is −5.12 eV, and the next band begins 0.75 eV above that. The highest energy at which Rb 4p holds most of the states is −6.72 eV, and the next band begins 1.25 eV above that.", "The remaining notes are on the crystal's structure and ground state.", "The crystal lies 7 meV per atom above another structure of this formula, one from OQMD in space group P2_1/c."]}, "run_times": {"this_property": ["Our DFT code, r²SCAN single point with density of states (10 atoms, 5×5×5 k-mesh, 10×10×10 k-mesh for the density of states): 5 s on 16 vCPUs (AMD EPYC)."]}}